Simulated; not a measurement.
{"formula": "C2H5LiS", "space_group": "P2_1/c", "property": "phonon spectrum", "method": {"name": "harmonic phonons by finite displacements in r²SCAN+rVV10", "program": "The DFT code for the forces and phonopy 4.13 for the interpolation, with our own scripts for the force constants and sums", "known_error": "In our tests of r²SCAN on insulators without moments, the highest optical frequency at Γ, without any longitudinal shift, was typically 1.3% from the measured one (91 crystals) and the entropy at 298 K 1.2% (62), with nine in ten within about 6 and 4%, but one soft polar mode was 30% too low."}, "notes": ["The force constants are from frozen waves at 8 distinct wavevectors, on a superlattice that is at least 10 Å across.", "The LO–TO splitting is from Born charges and ε∞ found by perturbation theory with r²SCAN.", "The sums over the modes are given whether or not the crystal survives to each temperature, and leave out anharmonicity and thermal expansion.", "An instability between the calculated wavevectors could be missed, as could a weak one to a uniform strain.", "The Debye temperature is that of a Debye spectrum with the same mean frequency, and can lie far from the usual one, which rests on the sound waves.", "The dispersion's lines are in the reciprocal axes of the conventional cell, and run from Γ up to the wave that doubles the primitive cell. A point with * is interpolated, which is least sure for the lowest branches, and can make a real mode imaginary. At ζ = 0 the longitudinal modes have their shift for that direction. Only the lowest and the highest modes are listed, and … stands for the rest.", "Wavevectors q are in the reciprocal axes of the conventional cell.", "The remaining notes are on the crystal's structure and ground state.", "The gap in r²SCAN+rVV10 is typically 20 to 30% too narrow, by our tests."], "caution": "Some of these results are doubtful; see the notes after them.", "values": {"has_imaginary_modes": null, "highest_frequency_cm-1": 3109, "optical_frequencies_at_gamma_cm-1": [64, 71, 72, 87, 96, 100, 102, 114, 123, 133, 135, 139, 146, 146, 156, 159, 171, 174, 177, 182, 191, 224, 232, 245, 248, 251, 265, 319, 322, 336, 357, 358, 363, 364, 367, 373, 375, 464, 475, 490, 490, 497, 518, 521, 522, 664, 664, 667, 669, 705, 713, 714, 714, 907, 910, 914, 914, 947, 948, 948, 950, 1007, 1009, 1011, 1013, 1065, 1065, 1065, 1071, 1307, 1307, 1309, 1314, 1412, 1413, 1414, 1414, 1434, 1438, 1442, 1446, 1457, 1461, 1463, 1467, 2971, 2972, 2972, 2974, 2997, 2998, 2998, 2999, 3032, 3032, 3032, 3032, 3090, 3090, 3093, 3094, 3106, 3106, 3108, 3109], "frequencies_at_zone_boundary_cm-1": {"q = (1/2, 0, 0)": [24, 29, 56, 70, 75, 78, 81, 89, 90, 92, 102, 132, 134, 140, 142, 144, 148, 149, 159, 172, 173, 175, 178, 195, 224, 233, 240, 242, 256, 271, 318, 322, 336, 357, 358, 364, 364, 367, 375, 375, 465, 485, 492, 493, 503, 518, 521, 523, 663, 664, 668, 668, 709, 713, 713, 715, 904, 911, 912, 917, 948, 949, 949, 951, 1008, 1008, 1011, 1015, 1065, 1066, 1066, 1070, 1307, 1309, 1309, 1311, 1412, 1412, 1415, 1415, 1433, 1438, 1443, 1445, 1456, 1461, 1463, 1469, 2972, 2972, 2973, 2973, 2998, 2998, 2998, 2999, 3032, 3032, 3032, 3032, 3090, 3090, 3093, 3093, 3106, 3106, 3108, 3108], "q = (1/2, 1/2, 0)": [30, 30, 58, 58, 87, 87, 104, 104, 107, 107, 120, 120, 142, 142, 152, 152, 159, 159, 165, 165, 170, 170, 191, 191, 224, 224, 246, 246, 250, 250, 325, 325, 340, 340, 355, 355, 364, 364, 380, 380, 465, 465, 496, 496, 522, 522, 526, 526, 666, 666, 667, 667, 709, 709, 716, 716, 908, 908, 913, 913, 950, 950, 952, 952, 1005, 1005, 1011, 1011, 1060, 1060, 1066, 1066, 1309, 1309, 1312, 1312, 1413, 1413, 1420, 1420, 1435, 1435, 1438, 1438, 1460, 1460, 1466, 1466, 2971, 2971, 2972, 2972, 2999, 2999, 2999, 2999, 3031, 3031, 3032, 3032, 3091, 3091, 3092, 3092, 3106, 3106, 3109, 3109], "q = (1/2, 1/2, 1/2)": [32, 32, 72, 72, 84, 84, 93, 93, 109, 109, 120, 120, 142, 142, 156, 156, 157, 157, 163, 163, 175, 175, 186, 186, 224, 224, 249, 249, 250, 250, 319, 319, 347, 347, 348, 348, 364, 364, 383, 383, 466, 466, 495, 495, 524, 524, 524, 524, 666, 666, 667, 667, 710, 710, 714, 714, 909, 909, 913, 913, 950, 950, 951, 951, 1006, 1006, 1010, 1010, 1062, 1062, 1062, 1062, 1309, 1309, 1313, 1313, 1415, 1415, 1418, 1418, 1435, 1435, 1438, 1438, 1461, 1461, 1465, 1465, 2972, 2972, 2972, 2972, 2999, 2999, 2999, 2999, 3032, 3032, 3032, 3032, 3091, 3091, 3092, 3092, 3106, 3106, 3109, 3109], "q = (0, 0, 1/2)": [32, 32, 41, 41, 76, 76, 92, 92, 101, 101, 117, 117, 133, 133, 139, 139, 153, 153, 160, 160, 176, 176, 187, 187, 231, 231, 247, 247, 255, 255, 327, 327, 341, 341, 359, 359, 373, 373, 383, 383, 469, 469, 490, 490, 511, 511, 522, 522, 664, 664, 668, 668, 713, 713, 714, 714, 909, 909, 914, 914, 946, 946, 950, 950, 1009, 1009, 1012, 1012, 1065, 1065, 1068, 1068, 1306, 1306, 1312, 1312, 1413, 1413, 1414, 1414, 1436, 1436, 1445, 1445, 1458, 1458, 1465, 1465, 2972, 2972, 2973, 2973, 2998, 2998, 2999, 2999, 3032, 3032, 3032, 3032, 3090, 3090, 3093, 3093, 3106, 3106, 3108, 3108], "q = (0, 1/2, 0)": [44, 44, 62, 62, 91, 91, 101, 101, 109, 109, 120, 120, 137, 137, 153, 153, 157, 157, 163, 163, 170, 170, 190, 190, 227, 227, 233, 233, 262, 262, 325, 325, 340, 340, 356, 356, 364, 364, 381, 381, 464, 464, 499, 499, 520, 520, 522, 522, 666, 666, 667, 667, 710, 710, 716, 716, 905, 905, 918, 918, 948, 948, 952, 952, 1006, 1006, 1011, 1011, 1060, 1060, 1065, 1065, 1309, 1309, 1312, 1312, 1414, 1414, 1420, 1420, 1435, 1435, 1438, 1438, 1460, 1460, 1466, 1466, 2971, 2971, 2972, 2972, 2999, 2999, 2999, 2999, 3031, 3031, 3033, 3033, 3091, 3091, 3092, 3092, 3106, 3106, 3109, 3109], "q = (1/2, 0, 1/2)": [46, 46, 58, 58, 67, 67, 92, 92, 102, 102, 118, 118, 128, 128, 140, 140, 152, 152, 159, 159, 172, 172, 188, 188, 231, 231, 243, 243, 260, 260, 326, 326, 342, 342, 359, 359, 370, 370, 377, 377, 475, 475, 492, 492, 510, 510, 522, 522, 664, 664, 668, 668, 710, 710, 716, 716, 906, 906, 916, 916, 948, 948, 952, 952, 1009, 1009, 1012, 1012, 1064, 1064, 1069, 1069, 1308, 1308, 1310, 1310, 1412, 1412, 1415, 1415, 1436, 1436, 1444, 1444, 1459, 1459, 1466, 1466, 2972, 2972, 2973, 2973, 2998, 2998, 2999, 2999, 3032, 3032, 3032, 3032, 3090, 3090, 3093, 3093, 3106, 3106, 3108, 3108], "q = (0, 1/2, 1/2)": [50, 50, 67, 67, 89, 89, 99, 99, 102, 102, 122, 122, 143, 143, 151, 151, 160, 160, 161, 161, 169, 169, 187, 187, 229, 229, 232, 232, 264, 264, 318, 318, 348, 348, 349, 349, 364, 364, 385, 385, 465, 465, 499, 499, 520, 520, 522, 522, 667, 667, 667, 667, 713, 713, 713, 713, 905, 905, 919, 919, 949, 949, 950, 950, 1007, 1007, 1010, 1010, 1062, 1062, 1063, 1063, 1309, 1309, 1313, 1313, 1416, 1416, 1418, 1418, 1435, 1435, 1438, 1438, 1460, 1460, 1466, 1466, 2972, 2972, 2972, 2972, 2999, 2999, 2999, 2999, 3032, 3032, 3032, 3032, 3091, 3091, 3092, 3092, 3106, 3106, 3109, 3109]}, "dispersion_cm-1": {"(ζ, 0, 0)": {"ζ = 0": [0, 0, 0, 64, 71, 72, 87, 96, 100, 103, 114, 123, 133, 135, 139, 146, 146, "…", 3094, 3106, 3106, 3108, 3109], "ζ = 1/4*": [16, 20, 35, 65, 74, 77, 88, 91, 95, 96, 107, 128, 134, 137, 144, 144, "…", 3093, 3106, 3106, 3108, 3109], "ζ = 1/2": [24, 29, 56, 70, 75, 78, 81, 89, 90, 92, 102, 132, 134, 140, 142, "…", 3093, 3106, 3106, 3108, 3109]}, "(0, ζ, 0)": {"ζ = 0": [0, 0, 0, 64, 71, 72, 87, 96, 100, 103, 114, 123, 133, 135, 139, 146, 146, "…", 3094, 3106, 3106, 3108, 3109], "ζ = 1/4*": [25, 39, 52, 67, 75, 84, 91, 101, 103, 110, 120, 122, 137, 137, 141, "…", 3093, 3106, 3106, 3108, 3109], "ζ = 1/2": [44, 44, 62, 62, 91, 91, 101, 101, 109, 109, 120, 120, 137, 137, 153, 153, 157, 157, 163, 163, 170, 170, 190, 190, 227, 227, 233, 233, 262, 262, "…", 3033, 3033, 3091, 3091, 3092, 3092, 3106, 3106, 3109, 3109]}, "(0, 0, ζ)": {"ζ = 0": [0, 0, 0, 64, 71, 72, 87, 96, 100, 103, 114, 123, 133, 135, 139, 146, 146, "…", 3094, 3106, 3106, 3108, 3109], "ζ = 1/4*": [16, 20, 39, 51, 63, 80, 89, 97, 101, 103, 116, 118, 133, 135, 139, "…", 3093, 3106, 3106, 3108, 3108], "ζ = 1/2": [32, 32, 41, 41, 76, 76, 92, 92, 101, 101, 117, 117, 133, 133, 139, 139, 153, 153, 160, 160, 176, 176, 187, 187, 231, 231, 247, 247, 255, 255, "…", 3032, 3032, 3090, 3090, 3093, 3093, 3106, 3106, 3108, 3108]}}, "density_of_states": {"bin_width_cm-1": 200, "percent_of_modes": [22, 15, 7, 7, 7, 7, 4, 11, 0, 0, 0, 0, 0, 0, 7, 11]}, "mean_frequency_cm-1": 1078, "mean_frequency_by_element_cm-1": {"Li": 370, "C": 599, "H": 1570, "S": 287}, "debye_temperature_of_the_mean_frequency_K": 2069, "widest_gap_cm-1": 1502, "branch_groups": [{"branches": 24, "range_cm-1": [0, 195], "kinetic_energy_percent": {"C": 42, "S": 34, "H": 19}}, {"branches": 6, "range_cm-1": [224, 271], "kinetic_energy_percent": {"H": 65, "C": 18, "Li": 12}}, {"branches": 10, "range_cm-1": [317, 399], "kinetic_energy_percent": {"Li": 67, "C": 16, "H": 11}}, {"branches": 8, "range_cm-1": [462, 530], "kinetic_energy_percent": {"Li": 42, "H": 41, "C": 15}}, {"branches": 4, "range_cm-1": [663, 669], "kinetic_energy_percent": {"C": 59, "S": 27, "H": 13}}, {"branches": 4, "range_cm-1": [705, 722], "kinetic_energy_percent": {"C": 68, "S": 25}}, {"branches": 4, "range_cm-1": [904, 919], "kinetic_energy_percent": {"H": 84, "C": 14}}, {"branches": 4, "range_cm-1": [946, 953], "kinetic_energy_percent": {"H": 83, "C": 15}}, {"branches": 4, "range_cm-1": [1004, 1016], "kinetic_energy_percent": {"H": 70, "C": 20}}, {"branches": 4, "range_cm-1": [1060, 1072], "kinetic_energy_percent": {"H": 91}}, {"branches": 4, "range_cm-1": [1306, 1314], "kinetic_energy_percent": {"H": 86, "C": 14}}, {"branches": 4, "range_cm-1": [1411, 1421], "kinetic_energy_percent": {"H": 93}}, {"branches": 4, "range_cm-1": [1433, 1447], "kinetic_energy_percent": {"H": 95}}, {"branches": 4, "range_cm-1": [1456, 1469], "kinetic_energy_percent": {"H": 96}}, {"branches": 4, "range_cm-1": [2971, 2974], "kinetic_energy_percent": {"H": 95}}, {"branches": 4, "range_cm-1": [2997, 2999], "kinetic_energy_percent": {"H": 98}}, {"branches": 4, "range_cm-1": [3031, 3033], "kinetic_energy_percent": {"H": 91}}, {"branches": 4, "range_cm-1": [3090, 3094], "kinetic_energy_percent": {"H": 91}}, {"branches": 4, "range_cm-1": [3106, 3109], "kinetic_energy_percent": {"H": 90}}], "zero_point_energy_meV_per_atom": 200.6, "vibrational_free_energy_meV_per_atom": {"50 K": 200, "100 K": 199, "200 K": 192, "298 K": 181, "600 K": 125, "1000 K": 12}, "vibrational_entropy_J_per_K_mol_atoms": {"50 K": 1.4, "100 K": 4.0, "200 K": 8.9, "298 K": 12.9, "600 K": 22.5, "1000 K": 31.7}, "isochoric_heat_capacity_J_per_K_mol_atoms": {"50 K": 2.5, "100 K": 5.3, "200 K": 8.8, "298 K": 11.3, "600 K": 16.2, "1000 K": 19.6}, "isochoric_specific_heat_at_298_K_J_per_g_K": 1.5, "mean_on_site_force_constant_N_per_m": {"Li": 62, "C": 616, "H": 213, "S": 301}, "rms_displacement_along_one_axis_at_298_K_Å": null, "rms_displacement_along_one_axis_at_0_K_Å": null, "rms_displacement_by_axis_at_298_K_Å": null}, "structure": {"cell": {"a": 8.008, "b": 5.092, "c": 9.616, "beta": 102.57}, "sites": [["Li", "4e", 0.0062, 0.1473, 0.4034], ["C", "4e", 0.1869, 0.6907, 0.9696], ["C", "4e", 0.3421, 0.0861, 0.8149], ["H", "4e", 0.2579, 0.7295, 0.5715], ["H", "4e", 0.2722, 0.5502, 0.9331], ["H", "4e", 0.3096, 0.2388, 0.7335], ["H", "4e", 0.4181, 0.171, 0.9126], ["H", "4e", 0.4151, 0.5675, 0.276], ["S", "4e", 0.1423, 0.5497, 0.3452]], "relaxed_in": "r²SCAN+rVV10", "starting_structure": "a measured one from the Crystallography Open Database"}, "ground_state": {"method": "r²SCAN+rVV10", "program": "dft", "energy_above_hull_meV_per_atom": 265, "magnetic_order": "none"}, "notes_on_the_results": {"notes": ["The mode of 30 cm⁻¹ at q = (1/2, 1/2, 0) is within the calculation's noise of zero, and so might be imaginary.", "The optical frequencies at Γ are without the shift of the longitudinal modes, which takes none above the highest.", "The zone's boundary is listed only where a wave doubles the cell. The softest mode there has 49% of its kinetic energy on S, 34% on C and 11% on Li, and moves the atoms mostly along c.", "A mode at Γ or on the zone's boundary is too soft, beside the calculation's noise, to be sure of its frequency or that it's real, so the displacements are unsettled and may be far off, and the sums at 50 to 200 K are less sure than the rest.", "The remaining notes are on the crystal's structure and ground state.", "Its volume ends 6% smaller than in the measured structure from which it began. The calculation leaves out thermal and zero-point expansion."]}, "run_times": {"this_property": ["r²SCAN+rVV10 single point, 247 runs: from 6 s (36 atoms, 32 k-points) to 20 s (72 atoms, 16 k-points) on 16 vCPUs (AMD EPYC), summing to 52 min.", "r²SCAN DFPT permittivity and Born charges with their ground state (36 atoms, 24 k-points, further k-points of its own for the field's response): 14 s on 16 vCPUs (AMD EPYC).", "phonopy, phonon spectrum and thermal properties from given force constants (36 atoms): 12 s on 4 vCPUs (AMD EPYC).", "phonopy, phonon density of states from given force constants (36 atoms): 4 s on 4 vCPUs (AMD EPYC).", "phonopy, phonon dispersion from given force constants (36 atoms): 2 s on 4 vCPUs (AMD EPYC).", "Together these used 14 vCPU-hours."]}}